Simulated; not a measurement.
{"formula": "Ca2NiCu3Ga4", "space_group": "P-4m2", "property": "orbital make-up of the electronic states", "method": {"name": "r²SCAN, with Löwdin's projections of the states", "program": "our DFT code", "known_error": "In our tests on 61 crystals, our DFT code and VASP agreed within 0.05 eV on a centre and 1 point on a share nine times in ten, but another choice of orbitals often changes a share by 10 to 60% of itself, and typically moves a centre by 0.1 eV, or by 0.3 for an early metal's d and 0.7 for a metal's p."}, "notes": ["Our DFT code projects the states on free atoms' orbitals, made orthogonal by Löwdin's method, and our own script averages over energy, so counts and shares are approximate.", "A shell's centre is the mean energy of the middle 80% of its filled states, over all its element's atoms, and its marks are the means around their 10% and 90% points. Its count includes its share of the bonds, so a formally empty shell has one too.", "Energies are from the Fermi level, and states are counted down to −12 eV, or −17 for Ga 4s and Ga 4p. A shell may have gaps between its marks, so its centre is a mean and needn't be a level. Weight in a distant band can pull a mark far out, and the centre too.", "Densities of states are of both spins, and are converged to about 5%, except beside narrow peaks and in dips. Those at the Fermi level are averaged over about 0.1 eV, so beside a steep edge they take in its tail.", "The rest of the states lies in shells that aren't named, such as most elements' outer s, or in no orbital, as between the atoms. Most metals' empty p shells aren't projected on, so their neighbours' counts and shares take in part of that weight.", "The empty d shell of Ca is projected on for the shares, and not for the counts.", "The d shell of Ca is wide enough to take in part of the neighbours' states, so its weight at the Fermi level can be too high."], "structure": {"cell": {"a": 4.099, "c": 10.206}, "sites": [["Ca", "2g", 0, 0.5, 0.246], ["Ni", "1a", 0, 0, 0], ["Cu", "1b", 0.5, 0.5, 0], ["Cu", "2g", 0, 0.5, 0.6379], ["Ga", "1c", 0.5, 0.5, 0.5], ["Ga", "1d", 0, 0, 0.5], ["Ga", "2g", 0, 0.5, 0.8787]], "relaxed_in": "r²SCAN", "starting_structure": "a calculated one from the Alexandria database"}, "values": {"filled_shells": {"Ni 3d": {"electrons_per_atom": 8.9, "centre_eV": -1.75, "lower_mark_eV": -2.7, "upper_mark_eV": -0.8}, "Cu 3d": {"electrons_per_atom": 9.7, "centre_eV": -3.39, "lower_mark_eV": -4.1, "upper_mark_eV": -2.6}, "Ga 4s": {"electrons_per_atom": 1.4, "centre_eV": -6.41, "lower_mark_eV": -8.9, "upper_mark_eV": -1.8}, "Ga 4p": {"electrons_per_atom": 2.7, "centre_eV": -2.68, "lower_mark_eV": -6.3, "upper_mark_eV": -0.4}}, "states_at_the_fermi_level_per_eV_per_atom": 0.45, "mean_states_per_eV_per_atom_in_ranges_from_the_fermi_level": {"−1.5 to 0 eV": 0.56, "−0.3 to 0 eV": 0.51, "0 to 0.3 eV": 0.42, "0 to 1.5 eV": 0.37}, "shares_at_the_fermi_level_percent": {"Ga 4p": 47, "Ca 3d": 18, "Ni 3d": 14, "Cu 3d": 7, "Ga 4s": 4, "the rest": 9}, "states_at_the_fermi_level_per_eV_per_atom_of_its_element": {"Ca 3d": 0.41, "Ni 3d": 0.65, "Cu 3d": 0.11, "Ga 4s": 0.049, "Ga 4p": 0.53}}, "ground_state": {"method": "r²SCAN", "program": "our DFT code", "energy_above_hull_meV_per_atom": 36, "magnetic_order": "none"}, "notes_on_the_results": {"notes": ["Within 1.5 eV of the Fermi level the density of states, per eV and atom and averaged over about 0.1 eV, is highest (0.89) at −1.45 eV. It stays above half of that from −2.33 to +0.08 eV, which reaches beyond those 1.5 eV. Within 1.5 eV of the Fermi level it is lowest (0.30) at +1.45 eV."]}, "run_times": {"this_property": ["Our DFT code, r²SCAN single point with density of states, 2 runs (10 atoms, 324 k-points, 1,792-point k-mesh for the density of states): 29 to 33 s each on 16 vCPUs (AMD EPYC).", "Of these, the runs added for the analysis of the shells (methods run: r²SCAN) used 7.7 vCPU-minutes.", "Of these, the runs added for the analysis of the Fermi level (methods run: r²SCAN) used 8.8 vCPU-minutes.", "A calculation may also rest on runs that weren't added for it."]}}